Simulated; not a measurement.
{"formula": "Ca4In2Ga", "space_group": "R-3m", "property": "optical response and colour of a metal", "method": {"name": "r²SCAN", "program": "dft", "known_error": "In our tests on 21 metals, its reflectance near 633 nm missed the measured one by 4 percentage points in the median, but by 19 to 28 in copper, TiN and AuAl₂, and in an earlier test by 38 in VN."}, "notes": ["The spectrum is that of independent particles, without local fields or spin–orbit coupling. The free electrons' damping isn't calculated, but taken as 0.1 eV. The transitions between bands are smeared by 0.1 eV, and their lifetimes, which would smooth peaks and dips, are left out.", "A reflectance is a flat surface's at normal incidence, and the colour is that of its mirror reflection in daylight. They and ε are means over polarisations. The film is free-standing and has that mean ε, and the sunlight is AM1.5G. The sphere is far smaller than the wavelength, and a value for a range is a mean over photon energy.", "The lowest plasmon is taken as the first energy at which ε₁ rises through zero with an ε₂ under 2, or under 5 if that zero is sharp. The strongest peak of energy loss can lie far higher. Over 8 eV ε₁ often grazes zero, so the plasmon can be many eV wide, and another zero could have counted. Its energy hasn't been tested against measurement."], "structure": {"cell": {"a": 5.327, "c": 26.39}, "sites": [["Ca", "6c", 0, 0, 0.1236], ["Ca", "6c", 0, 0, 0.3735], ["In", "6c", 0, 0, 0.2509], ["Ga", "3a", 0, 0, 0]], "relaxed_in": "r²SCAN", "starting_structure": "a calculated one from the Alexandria database"}, "values": {"unscreened_plasma_energy_of_free_electrons_eV": 2.65, "least_unscreened_plasma_energy_over_polarisations_eV": 2.32, "polarisation_of_plasmon_and_onset": "across c", "lowest_plasmon_eV": 10.27, "interband_onset_eV": null, "reflectance_percent": {"450 nm": 55, "550 nm": 58, "633 nm": 64, "650 nm": 64}, "permittivity_at_633_nm": {"ε1": -9.2, "ε2": 14}, "interband_ε2": {"0.5 eV": 56, "0.75 eV": 39, "1 eV": 41, "1.25 eV": 32, "1.5 eV": 22, "2 eV": 13, "3 eV": 6.2, "5 eV": 4.1}, "plasmonic_quality_−ε1/ε2_at_633_nm": 0.65, "colour_CIELAB": {"L*": 82, "a*": 1, "b*": 4, "C*": 4}, "sunlight_absorbed_by_an_opaque_piece_percent": 38, "daylight_through_a_10_nm_film_percent": 35, "width_of_hyperbolic_range_eV": 0.0, "absorption_of_a_small_sphere_in_water_um2_per_um3": {"400 to 700 nm": 30, "700 to 1350 nm": 5.2}, "mean_interband_ε2_from_800_to_2500_nm": 36}, "ground_state": {"method": "r²SCAN", "program": "dft", "energy_above_hull_meV_per_atom": 93, "magnetic_order": "none"}, "notes_on_the_results": {"notes": ["The free electrons' plasma energy is 2.65 eV (2.8 across c and 2.3 along c). The plasmon is given for light polarised across c, where the crystal conducts best. That polarisation's ε₁ first rises through zero at 0.67 eV, but with an ε₂ of 39 that is too damped to count as a plasmon. The lowest zero that is sharp, or has little loss, is the plasmon at 10.27 eV.", "For light polarised across c, the ε₂ of the transitions between bands is already over 1 at 0.3 eV, the lowest energy that is looked at, so no onset is given. A clear window, in which it stays under 1 just above the plasmon, is looked for only where the plasmon lies under 5 eV.", "At 633 nm, depending on the polarisation, it reflects 62% across c and 67% along c, a contrast of 5 points.", "The absorption of a small sphere of it in water has no strong, clear peak between 0.5 and 5 eV, but rises to 109 μm² per μm³ by 5 eV. The sphere's plasmon needs ε₁ near −3.5 and a small ε₂.", "From 0.3 eV, the lowest energy that is looked at, to 0.67 eV, ε₁ is negative for one polarisation and positive for another, and that is the widest of several such stretches. But to count as hyperbolic it has to be larger in size than ε₂ in both, and no such range is 0.05 eV wide. Within that stretch it comes nearest at 0.44 eV, where ε is −19 + 76i across c and 17 + 69i along c."]}, "run_times": {"this_property": ["r²SCAN single point with independent-particle optics (7 atoms, 256 k-points, 119 bands, k·p interpolation between the k-points): 70 s on 4 vCPUs (Intel Xeon)."]}}